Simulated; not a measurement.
{"formula": "Zr2Mn3Fe", "space_group": "Ama2", "property": "orbital make-up of the electronic states", "method": {"name": "r²SCAN, with Löwdin's projections of the states", "program": "our DFT code", "known_error": "In our tests on 61 crystals, our DFT code and VASP agreed within 0.05 eV on a centre and 1 point on a share nine times in ten, but another choice of orbitals often changes a share by 10 to 60% of itself, and typically moves a centre by 0.1 eV, or by 0.3 for an early metal's d and 0.7 for a metal's p."}, "notes": ["Our DFT code projects the states on free atoms' orbitals, made orthogonal by Löwdin's method, and our own script averages over energy, so counts and shares are approximate.", "A shell's centre is the mean energy of the middle 80% of its filled states, over all its element's atoms, and its marks are the means around their 10% and 90% points. Its count includes its share of the bonds, so a formally empty shell has one too.", "Energies are from the Fermi level, and states are counted down to −12 eV, or −17 for Zr 4d. A shell may have gaps between its marks, so its centre is a mean and needn't be a level. Weight in a distant band can pull a mark far out, and the centre too.", "Densities of states are of both spins, and are converged to about 5%, except beside narrow peaks and in dips. Those at the Fermi level are averaged over about 0.1 eV, so beside a steep edge they take in its tail.", "The rest of the states lies in shells that aren't named, such as most elements' outer s, or in no orbital, as between the atoms. Most metals' empty p shells aren't projected on, so their neighbours' counts and shares take in part of that weight.", "The remaining notes are on the crystal's structure and ground state.", "r²SCAN puts the magnetic metals Cr, Fe and Co too low in energy beside many of their compounds, so one that has been made can seem unstable, most of all where that element is among its competing phases.", "A non-collinear magnetic order, of which none was calculated, may be lower.", "r²SCAN can give a metal moments that are too large, or that the real one lacks, and can choose the wrong order.", "r²SCAN's large moments on Mn made several metals' volumes over 5% too large in our tests."], "caution": "The crystal's structure or ground state is in some doubt; see the notes after the results.", "structure": {"cell": {"a": 8.479, "b": 8.976, "c": 5.057}, "sites": [["Zr", "8c", 0.0617, 0.1693, 0], ["Mn", "4b", 0.25, 0.1681, 0.4876], ["Mn", "4b", 0.25, 0.4171, 0.7046], ["Mn", "4b", 0.25, 0.421, 0.212], ["Fe", "4a", 0, 0, 0.4728]], "relaxed_in": "r²SCAN", "starting_structure": "a calculated one from the Alexandria database"}, "values": {"filled_shells": {"Zr 4d": {"electrons_per_atom": 3.2, "centre_eV": -1.77, "lower_mark_eV": -4.0, "upper_mark_eV": -0.3}, "Mn 3d": {"electrons_per_atom": 5.7, "centre_eV": -2.67, "lower_mark_eV": -3.9, "upper_mark_eV": -0.7}, "Fe 3d": {"electrons_per_atom": 6.7, "centre_eV": -2.48, "lower_mark_eV": -4.0, "upper_mark_eV": -0.6}}, "states_at_the_fermi_level_per_eV_per_atom": 0.88, "mean_states_per_eV_per_atom_in_ranges_from_the_fermi_level": {"−1.5 to 0 eV": 1.08, "−0.3 to 0 eV": 0.95, "0 to 0.3 eV": 0.96, "0 to 1.5 eV": 1.01}, "shares_at_the_fermi_level_percent": {"Mn 3d": 36, "Zr 4d": 31, "Fe 3d": 14, "the rest": 18}, "states_at_the_fermi_level_per_eV_per_atom_of_its_element": {"Zr 4d": 0.82, "Mn 3d": 0.64, "Fe 3d": 0.74}}, "ground_state": {"method": "r²SCAN", "program": "our DFT code", "energy_above_hull_meV_per_atom": 70, "magnetic_order": "antiferromagnetic"}, "notes_on_the_results": {"notes": ["Within 1.5 eV of the Fermi level the density of states, per eV and atom and averaged over about 0.1 eV, is highest (1.39) at −0.70 eV. Within 1.5 eV of the Fermi level it is lowest (0.75) at +0.55 eV.", "The remaining notes are on the crystal's structure and ground state.", "The crystal's relaxation began in space group P6_3/mmc with 12 atoms in the primitive cell, and didn't keep that symmetry.", "Against the structure on which the magnetic orders were first compared, the lowest one's relaxation strains the crystal by up to 3.4% and shifts atoms by up to 0.14 Å."]}, "run_times": {"this_property": ["Our DFT code, r²SCAN single point with density of states (24 atoms, 140 k-points, 832-point k-mesh for the density of states, spin-polarised): 20 min on 16 vCPUs (Intel Xeon)."]}}